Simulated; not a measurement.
{"formula": "K2NaScBi2", "space_group": "Ibam", "property": "refractive index and optical absorption", "method": {"name": "r²SCAN+rVV10 by independent particles, moved to HSE06's gap, without excitons, local fields, phonons or spin–orbit coupling", "program": "dft", "known_error": "In our tests on 54 crystals with direct gaps over 1.2 eV, it missed the refractive index measured below the gap by 3% on average, while Abbe numbers were about a quarter too high, and absorption near the edge was often only half the measured."}, "notes": ["If p, d or f levels of Bi form a band edge, spin–orbit coupling mixes them, which can brighten a weak or forbidden transition, though not one that parity forbids, and can shrink the spread between polarisations.", "The onsets share the error of HSE06's gap. In our tests on 56 compounds of Tl, Pb or Bi, HSE06 without spin–orbit coupling missed the measured gap by 0.5 eV on average, and was usually too wide.", "Coordinates of k are in the reciprocal axes of the conventional cell.", "The remaining notes are on the crystal's structure and ground state.", "With spin–orbit coupling a gap in r²SCAN+rVV10 is usually too narrow, so it needn't be nearer the real one than the gap without."], "caution": "Some of these results are doubtful; see the notes after them.", "values": {"refractive_index_at_long_wavelengths": 2.67, "electronic_permittivity": 7.14, "refractive_index_at_589_nm": 3.46, "refractive_index_at_589_nm_by_polarisation": {"along a": 3.13, "along b": 3.21, "along c": 4.03}, "birefringence_at_long_wavelengths": 0.233, "birefringence_at_589_nm": 0.904, "abbe_number": null, "onset_of_direct_absorption_at_1_per_μm_eV": 1.77, "onset_above_band_gap_eV": 0.4, "onset_of_direct_absorption_at_10_per_μm_eV": 2.13, "direct_absorption_at_589_nm_per_μm": 9.6, "efficiency_of_an_ideal_solar_cell_0.5_μm_thick_by_direct_absorption_percent": 21.7}, "structure": {"cell": {"a": 7.284, "b": 16.304, "c": 7.218}, "sites": [["K", "8j", 0.2231, 0.1757, 0], ["Na", "4a", 0, 0, 0.25], ["Sc", "4b", 0.5, 0, 0.25], ["Bi", "8j", 0.2183, 0.3968, 0]], "relaxed_in": "r²SCAN+rVV10", "starting_structure": "a calculated one from the Alexandria database"}, "ground_state": {"method": "r²SCAN+rVV10", "program": "dft", "energy_above_hull_meV_per_atom": 0, "magnetic_order": "none"}, "notes_on_the_results": {"notes": ["Every transition is moved up by 0.36 eV, which makes the least direct gap 1.52 eV, as in HSE06. The band gap in HSE06 is 1.37 eV, and without phonons nothing is absorbed between the two.", "The transition across r²SCAN+rVV10's least direct gap, at a point near k = (0.52, 0, 0), is weak: its Kane energy 2|p|²/m is 0.06 eV, as a mean over polarisations (0.00 along a, 0.18 along b and 0.00 along c). The first transition at that point whose mean Kane energy is 1 eV or more lies 0.46 eV higher.", "Some polarisation reaches 1 per μm at 1.74 eV, and at 2.17 eV all of them do, a spread of 0.42 eV. By axis, it is first reached at 1.74 eV along a, 2.17 eV along b and 1.92 eV along c.", "Up to 9 eV, the mean ε₂, smoothed by 0.1 eV, has a peak of 10 at 3.5 eV.", "Light of 589 nm lies above the direct gap, so the index there is the real part of a complex one, which we haven't tested and which can change fast with the wavelength. The mean index rises by 0.0104 from 656 to 486 nm, for an Abbe number of 237.4, which doesn't count, since the crystal absorbs at or near those wavelengths.", "The mean indices, the absorption, its onsets and the efficiency are from n and k averaged over the three principal polarisations, whose permittivities are the eigenvalues of the complex tensor. The electronic permittivity is the mean of those eigenvalues in the static limit, and so needn't be the mean index squared. At 589 nm the three polarisations have indices of 3.13, 3.21 and 4.03, and coefficients 4πk/λ of 1.2, 0.56 and 27 per μm. Where the polarisations differ much, a real film or powder can be far from their mean, depending on its grains' size and orientation.", "Sunlight (AM1.5G) offers 34.0 mA/cm² above the band gap of 1.37 eV, of which a film 500 nm thick on a mirror, with no reflection at its front, absorbs 22.2 by direct transitions. With only the radiative loss of a perfect absorber with that gap, a film's efficiency would be 21.7%.", "Spin–orbit coupling, which is left out, narrows the least direct gap by 0.14 eV, and may move the onsets by as much.", "The remaining notes are on the crystal's structure and ground state.", "Spin–orbit coupling narrows the gap in r²SCAN+rVV10 little, if at all. In our tests on such compounds of Pb, Bi or Po, that gap was typically 20 to 30% narrower than HSE06's, which may itself be too wide."]}, "run_times": {"this_property": ["HSE06 single point with band energies (12 atoms, 32 k-points, bands at 3 k-points): 41 s on 16 vCPUs (Intel Xeon).", "r²SCAN+rVV10 single point with independent-particle optics (12 atoms, 36 k-points, 18-point k-mesh for the optics, 151 bands, k·p interpolation between the k-points): 87 s on 4 vCPUs (Intel Xeon).", "r²SCAN+rVV10 single point with independent-particle optics (12 atoms, 36 k-points, 1 k-point for the optics, 31 empty bands): 49 s on 4 vCPUs (Intel Xeon).", "Together these used 20 vCPU-minutes."]}}